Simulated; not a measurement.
{"formula": "Ba2CuZnFe2F14", "space_group": "C2/c", "property": "magnetic ground state among collinear orders", "method": {"name": "r²SCAN+U (U = 3 eV on Cu and 2.5 eV on Fe)", "program": "dft", "known_error": "On oxides and halides with a U in our tests, it told rightly whether a magnet has a net moment or is an antiferromagnet in 158 of 184, missed measured ordered moments by 0.3 μB on average, and gave an order to 10 of 11 that really have none. Its competing phases and elements may have used any of our builds. Put on one zero, their energies agreed within 0.13 meV per atom in nine of ten, but about one magnetic run in fifty ended in another state."}, "notes": ["The moments are spins alone, and a site's is that within a sphere whose radius is about 0.4 of its atom's shortest bond.", "A label such as F1 counts that element's sites, in the structure's order.", "In our tests on five chlorides and bromides, the gap in r²SCAN with a U was up to 1.5 eV too narrow. We have tested no fluoride, whose gap may be several eV too narrow.", "Where Cu is beyond divalent, the gap and the moments can be false: r²SCAN with a U gave both to LaCuO₃, whose films are paramagnetic metals (Wang et al., arXiv:2504.07369, 2025)."], "caution": "Some of these results are doubtful; see the notes after them.", "values": {"magnetic_order": "ferrimagnetic", "kind_of_order_is_decided_in_this_method": false, "net_moment_μB_per_formula_unit": 9.0, "magnetisation_T": 0.4, "site_moments_μB": {"Cu": -0.8, "Fe": 4.06, "F1": 0.09, "F2": -0.04, "F3": 0.04, "F4": 0.09, "F5": 0.08, "F6": 0.1, "F7": 0.1}, "list_of_orders": [{"order": "spins opposed in all of the Cu–Fe pairs at 3.54 Å, none of the Fe–Fe pairs at 4.79 Å and none of the Cu–Fe pairs at 5.62 Å", "energy_meV_per_magnetic_atom": -10.3}, {"order": "the ground state's order (spins opposed in all of the Cu–Fe pairs at 3.54 Å, none of the Fe–Fe pairs at 4.79 Å and all of the Cu–Fe pairs at 5.62 Å)", "energy_meV_per_magnetic_atom": -10.1}, {"order": "spins opposed in all of the Cu–Fe pairs at 3.54 Å, all of the Fe–Fe pairs at 4.79 Å and none of the Cu–Fe pairs at 5.62 Å", "energy_meV_per_magnetic_atom": -9.7}, {"order": "parallel spins", "energy_meV_per_magnetic_atom": 0}]}, "structure": {"cell": {"a": 13.966, "b": 5.196, "c": 14.472, "beta": 91.09}, "sites": [["Ba", "8f", 0.1873, 0.4325, 0.1196], ["Cu", "4a", 0, 0, 0], ["Zn", "4e", 0, 0.9464, 0.25], ["Fe", "8f", 0.1172, 0.4858, 0.3728], ["F", "8f", 0.0061, 0.3838, 0.6637], ["F", "8f", 0.0494, 0.0709, 0.1215], ["F", "8f", 0.0763, 0.3116, 0.4854], ["F", "8f", 0.1108, 0.192, 0.2899], ["F", "8f", 0.1343, 0.2105, 0.953], ["F", "8f", 0.1714, 0.3069, 0.7752], ["F", "8f", 0.2536, 0.0918, 0.589]], "relaxed_in": "r²SCAN+U (U = 3 eV on Cu and 2.5 eV on Fe)", "starting_structure": "a calculated one from the Materials Project"}, "ground_state": {"method": "r²SCAN+U", "program": "dft", "energy_above_hull_meV_per_atom": 18}, "notes_on_the_results": {"notes": ["By their coarse meshes of k-points, the list's energies can be several meV off.", "The magnetic order is undecided, since the lowest states are too close to rank with confidence. One of them has opposed spins and no net moment, and the values are for another. Spins are opposed in all of the Cu–Fe pairs at 3.54 Å and in all at 3.65 Å.", "No state is clearly lower than this one, of those found from 20 collinear starts. The list's distances and energies, per Cu or Fe atom, are from rougher runs with fewer k-points, on the structure relaxed from parallel spins. With the full k-points, and relaxed only where that promised a gain, this state lies 10.1 meV per Cu or Fe atom below parallel spins. Relaxing this order promised next to no gain, so its structure is the one to which the parallel start relaxed. The list leaves out further states, from −9.5 up.", "The electrons with a U may settle in several states, and this is the lowest that a search found in this cell."]}}